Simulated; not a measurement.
{"formula": "Ca3HfZr2N6", "space_group": "C2/m", "property": "band gap under pressure", "method": {"name": "r²SCAN, from cells of slightly less and more volume with the shape and atoms relaxed, at 0 K", "program": "dft", "known_error": "In our tests of r²SCAN on nine mostly stiff crystals without moments, the gap's dE/d ln V was on average 1.0 eV from the measured one and its dE/dP 7 meV per GPa, though a soft crystal's error per GPa can be many times that."}, "notes": ["The slopes leave out spin–orbit coupling, which can change them."], "structure": {"cell": {"a": 14.691, "b": 3.3, "c": 6.767, "beta": 105.31}, "sites": [["Ca", "2a", 0, 0, 0], ["Ca", "4i", 0.3335, 0, 0.6664], ["Hf", "2c", 0, 0, 0.5], ["Zr", "4i", 0.3337, 0, 0.1672], ["N", "4i", 0.1578, 0, 0.6016], ["N", "4i", 0.1744, 0, 0.0638], ["N", "4i", 0.4927, 0, 0.2718]], "relaxed_in": "r²SCAN", "starting_structure": "a calculated one from the Alexandria database"}, "values": {"gap_slope_with_pressure_meV_per_GPa": -8.8, "gap_slope_with_log_volume_eV": 1.56, "least_direct_gap_slope_with_log_volume_eV": 1.24, "hydrostatic_bulk_modulus_GPa": 177}, "ground_state": {"method": "r²SCAN", "program": "dft", "energy_above_hull_meV_per_atom": 1, "band_gap_eV": 0.83, "band_gap_with_spin_orbit_eV": 0.81, "magnetic_order": "none"}, "notes_on_the_results": {"notes": ["With 2% less and more volume (steps of 0.02 in ln V), and the shape and atoms relaxed, the pressure changes by +3.69 and −3.39 GPa, which is a bulk modulus of 177 GPa. Each 1% of volume changes a by 0.35%, b by 0.32% and c by 0.35%, and the angles too.", "The r²SCAN gap changes by −33 meV when squeezed and by +30 meV when stretched, so dE/d ln V is 1.56 eV and dE/dP is −8.8 meV per GPa.", "The least direct gap changes by −26 meV when squeezed and by +24 meV when stretched, so its dE/d ln V is 1.24 eV and its dE/dP is −7.0 meV per GPa.", "The remaining notes are on the crystal's structure and ground state.", "At its size, the gap in r²SCAN is typically 20 to 40% too narrow, by our tests, and can be under half the real one."]}, "run_times": {"this_property": ["r²SCAN relaxation in a fixed cell, 7 runs (12 atoms, 288 k-points): from 11 s (1 step) to 22 s (4 steps) on 16 vCPUs (AMD EPYC), summing to 2.1 min.", "r²SCAN single point with band energies, 3 runs (12 atoms, 160 k-points, bands at 75 k-points): 9 to 12 s each on 16 vCPUs (AMD EPYC), summing to 32 s.", "Together these used 43 vCPU-minutes."]}}